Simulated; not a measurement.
{"formula": "CdO2", "space_group": "Pa-3", "property": "band gap under pressure", "method": {"name": "r²SCAN, from cells of slightly less and more volume with the shape and atoms relaxed, at 0 K", "program": "dft", "known_error": "In our tests of r²SCAN on nine mostly stiff crystals without moments, the gap's dE/d ln V was on average 1.0 eV from the measured one and its dE/dP 7 meV per GPa, though a soft crystal's error per GPa can be many times that."}, "notes": ["The remaining notes are on the crystal's structure and ground state.", "The gap of an oxide of Zn, Cd, In or tetravalent Sn in r²SCAN is often half the real one."], "values": {"gap_slope_with_pressure_meV_per_GPa": 24.5, "gap_slope_with_log_volume_eV": -3.1, "least_direct_gap_slope_with_log_volume_eV": -3.49, "hydrostatic_bulk_modulus_GPa": 127}, "structure": {"cell": {"a": 5.314}, "sites": [["Cd", "4a", 0, 0, 0], ["O", "8c", 0.4193, 0.4193, 0.4193]], "relaxed_in": "r²SCAN", "starting_structure": "a calculated one from the Materials Project"}, "ground_state": {"method": "r²SCAN", "program": "dft", "energy_above_hull_meV_per_atom": 177, "band_gap_eV": 1.9, "magnetic_order": "none"}, "notes_on_the_results": {"notes": ["With 2% less and more volume (steps of 0.02 in ln V), and the shape and atoms relaxed, the pressure changes by +2.66 and −2.41 GPa, which is a bulk modulus of 127 GPa.", "The r²SCAN gap changes by +61 meV when squeezed and by −63 meV when stretched, so dE/d ln V is −3.10 eV and dE/dP is 24.5 meV per GPa.", "The least direct gap changes by +69 meV when squeezed and by −71 meV when stretched, so its dE/d ln V is −3.49 eV and its dE/dP is 27.6 meV per GPa."]}, "run_times": {"this_property": ["r²SCAN relaxation in a fixed cell, 3 runs (12 atoms, 250 k-points, 3 steps): 15 to 17 s each on 4 vCPUs (AMD EPYC), summing to 49 s.", "r²SCAN single point with band energies, 3 runs (12 atoms, 54 k-points, bands at 18 k-points): 6 s each on 4 vCPUs (AMD EPYC), summing to 18 s.", "Together these used 4.5 vCPU-minutes."]}}